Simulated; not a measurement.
{"formula": "Ca2Cu4AuAs3", "space_group": "P-4m2", "property": "orbital make-up of the electronic states", "method": {"name": "r²SCAN, with Löwdin's projections of the states", "program": "our DFT code", "known_error": "In our tests on 61 crystals, our DFT code and VASP agreed within 0.05 eV on a centre and 1 point on a share nine times in ten, but another choice of orbitals often changes a share by 10 to 60% of itself, and typically moves a centre by 0.1 eV, or by 0.3 for an early metal's d and 0.7 for a metal's p."}, "notes": ["Our DFT code projects the states on free atoms' orbitals, made orthogonal by Löwdin's method, and our own script averages over energy, so counts and shares are approximate.", "A shell's centre is the mean energy of the middle 80% of its filled states, over all its element's atoms, and its marks are the means around their 10% and 90% points. Its count includes its share of the bonds, so a formally empty shell has one too.", "Energies are from the Fermi level, and states are counted down to −12 eV, or −17 for As 4s and As 4p. A shell may have gaps between its marks, so its centre is a mean and needn't be a level. Weight in a distant band can pull a mark far out, and the centre too.", "Densities of states are of both spins, and are converged to about 5%, except beside narrow peaks and in dips. Those at the Fermi level are averaged over about 0.1 eV, so beside a steep edge they take in its tail.", "The rest of the states lies in shells that aren't named, such as most elements' outer s, or in no orbital, as between the atoms. Most metals' empty p shells aren't projected on, so their neighbours' counts and shares take in part of that weight.", "The empty d shell of Ca is projected on for the shares, and not for the counts.", "The d shell of Ca is wide enough to take in part of the neighbours' states, so its weight at the Fermi level can be too high.", "These states are calculated without spin–orbit coupling, which would split Au 5d."], "values": {"filled_shells": {"Cu 3d": {"electrons_per_atom": 9.8, "centre_eV": -3.18, "lower_mark_eV": -4.6, "upper_mark_eV": -2.0}, "Au 5d": {"electrons_per_atom": 9.7, "centre_eV": -4.99, "lower_mark_eV": -6.1, "upper_mark_eV": -2.6}, "As 4s": {"electrons_per_atom": 1.7, "centre_eV": -11.54, "lower_mark_eV": -12.4, "upper_mark_eV": -5.8}, "As 4p": {"electrons_per_atom": 4.4, "centre_eV": -3.63, "lower_mark_eV": -6.1, "upper_mark_eV": -0.8}}, "states_at_the_fermi_level_per_eV_per_atom": 0.32, "mean_states_per_eV_per_atom_in_ranges_from_the_fermi_level": {"−1.5 to 0 eV": 0.41, "−0.3 to 0 eV": 0.27, "0 to 0.3 eV": 0.33, "0 to 1.5 eV": 0.22}, "shares_at_the_fermi_level_percent": {"As 4p": 28, "Ca 3d": 23, "Cu 3d": 14, "Au 5d": 2, "As 4s": 1, "the rest": 32}, "states_at_the_fermi_level_per_eV_per_atom_of_its_element": {"Ca 3d": 0.37, "Cu 3d": 0.11, "Au 5d": 0.068, "As 4s": 0.014, "As 4p": 0.3}}, "structure": {"cell": {"a": 4.134, "c": 10.348}, "sites": [["Ca", "2g", 0, 0.5, 0.2434], ["Cu", "1a", 0, 0, 0], ["Cu", "1b", 0.5, 0.5, 0], ["Cu", "2g", 0, 0.5, 0.6417], ["Au", "1c", 0.5, 0.5, 0.5], ["As", "1d", 0, 0, 0.5], ["As", "2g", 0, 0.5, 0.8661]], "relaxed_in": "r²SCAN", "starting_structure": "a calculated one from the Alexandria database"}, "ground_state": {"method": "r²SCAN", "program": "our DFT code", "energy_above_hull_meV_per_atom": 48, "magnetic_order": "none"}, "notes_on_the_results": {"notes": ["Within 1.5 eV of the Fermi level the density of states, per eV and atom and averaged over about 0.1 eV, is highest (0.62) at the lower end of that range. Within 1.5 eV of the Fermi level it is lowest (0.11) at +1.15 eV."]}, "run_times": {"this_property": ["Our DFT code, r²SCAN single point with density of states, 2 runs (10 atoms, 324 k-points, 1,792-point k-mesh for the density of states): 38 to 46 s each on 16 vCPUs (AMD EPYC).", "Of these, the runs added for the analysis of the shells (methods run: r²SCAN) used 10 vCPU-minutes.", "Of these, the runs added for the analysis of the Fermi level (methods run: r²SCAN) used 12 vCPU-minutes.", "A calculation may also rest on runs that weren't added for it."]}}